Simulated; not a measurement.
{"formula": "NbPd4Zn5", "space_group": "P4/mmm", "property": "electric field gradients and quadrupole couplings", "method": {"name": "r²SCAN", "program": "our DFT code", "known_error": "In our tests on 74 crystals, 83 quadrupole couplings of various elements lay typically 10% from the measured ones, and within 25% four times in five, though small ones can be far off."}, "notes": ["The gradients are for atoms at rest. Vzz is the tensor's principal value of largest size. A coupling is the size of eQVzz/h, for the isotope's tabulated quadrupole moment Q (Stone, IAEA, INDC(NDS)-0833, 2021). A site's number counts its element's sites in the structure's order."], "caution": "Some of these results are doubtful; see the notes after them.", "structure": {"cell": {"a": 2.888, "c": 17.178}, "sites": [["Nb", "1a", 0, 0, 0], ["Pd", "2g", 0, 0, 0.2101], ["Pd", "2g", 0, 0, 0.4032], ["Zn", "1d", 0.5, 0.5, 0.5], ["Zn", "2h", 0.5, 0.5, 0.1131], ["Zn", "2h", 0.5, 0.5, 0.3058]], "relaxed_in": "r²SCAN", "starting_structure": "a calculated one from the Alexandria database"}, "values": {"sites": {"Nb": {"Vzz_1e21_V_per_m2": 7.01, "asymmetry": 0.0, "Vzz_axis": "along c", "isotope": "93Nb", "quadrupole_coupling_size_MHz": 54.2, "highest_NQR_line_MHz": 9.04}, "Pd1": {"Vzz_1e21_V_per_m2": 3.75, "asymmetry": 0.0, "isotope": "105Pd", "quadrupole_coupling_size_MHz": 59.8, "highest_NQR_line_MHz": 17.9}, "Pd2": {"Vzz_1e21_V_per_m2": 3.99, "asymmetry": 0.0, "isotope": "105Pd", "quadrupole_coupling_size_MHz": 63.6, "highest_NQR_line_MHz": 19.1}, "Zn1": {"Vzz_1e21_V_per_m2": -1.61, "asymmetry": 0.0, "isotope": "67Zn", "quadrupole_coupling_size_MHz": 4.76, "highest_NQR_line_MHz": 1.43}, "Zn2": {"Vzz_1e21_V_per_m2": -2.81, "asymmetry": 0.0, "isotope": "67Zn", "quadrupole_coupling_size_MHz": 8.3, "highest_NQR_line_MHz": 2.49}, "Zn3": {"Vzz_1e21_V_per_m2": -1.58, "asymmetry": 0.0, "isotope": "67Zn", "quadrupole_coupling_size_MHz": 4.65, "highest_NQR_line_MHz": 1.4}}}, "ground_state": {"method": "r²SCAN", "program": "our DFT code", "energy_above_hull_meV_per_atom": 34, "magnetic_order": "none"}, "notes_on_the_results": {"notes": ["By Löwdin's projections, Nb's d orbitals hold 4.78 electrons, and dxy + dx²−y² − (dxz + dyz)/2 − dz² is +0.13, with z along the axis of Vzz. These counts move charge from anions to cations, so they compare only between sites with like neighbours, and to about 0.03 electron. A positive imbalance makes Vzz more positive, but uneven p orbitals, which aren't counted, often outweigh it.", "The gradient at Pd1 and Pd2 is what is left of large parts that cancel. In our repeats of gradients over 0.3 × 10²¹ V/m² that passed our other checks, our DFT code's and VASP's sizes differed by over a quarter at 3 of 36 sites of Pd and 12 of 55 of Pt.", "At Pd1, Pd2, Zn1, Zn2 and Zn3, a coarser mesh of k-points may change the gradient by up to a quarter, or by 0.04 × 10²¹ V/m² where it is small."]}, "run_times": {"this_property": ["Our DFT code, r²SCAN single point with electric field gradients (10 atoms, 2,700 k-points): 22 s on 16 vCPUs (AMD EPYC).", "Our DFT code, r²SCAN single point with electric field gradients (10 atoms, 1,296 k-points): 51 s on 4 vCPUs (AMD EPYC).", "Our DFT code, r²SCAN single point (10 atoms, 576 k-points): 31 s on 4 vCPUs (AMD EPYC).", "Together these used 11 vCPU-minutes."]}}